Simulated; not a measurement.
{"formula": "La2O3", "space_group": "Ia-3", "property": "surface energy and band edges", "of": {"face": "(1 1 1)", "termination": "3 O, with 3 O at 0.23 Å and 3 O at 0.35 Å beneath it as cut"}, "method": {"name": "r²SCAN on a slab, with HSE06 for the band edges that are marked so", "program": "dft", "known_error": "In our tests on ten faces, ionisation energies were on average 0.4 eV off in HSE06 and 0.8 in r²SCAN, and up to 1.1 and 1.7 too low (MgO), and seven faces' affinities 0.3 and 0.4 eV off on average, and up to 0.9 and 1.2; the surface energy is untested."}, "notes": ["The band edges are the crystal's own, and leave out the face's states in the gap.", "The cut breaks 10.7 La–O (2.42 to 2.50 Å) bonds per nm², for the two new faces together.", "The slab is bare and stoichiometric. A learned potential (PET-OMat) chose its cut and starting positions, from which r²SCAN relaxed it, with its middle held. A reconstruction may have been missed.", "The remaining notes are on the crystal's structure and ground state.", "The gap in r²SCAN is typically 20 to 30% too narrow, by our tests."], "values": {"surface_energy_J_per_m2": 0.75, "ionisation_energy_eV": 5.26, "electron_affinity_eV": 1.38, "ionisation_energy_hse06_eV": 5.93, "electron_affinity_hse06_eV": 1.0, "gap_at_face_eV": 3.25, "filled_surface_states_above_valence_top_eV": 0.34, "empty_surface_states_below_conduction_bottom_eV": 0.3, "tensile_surface_stress_averaged_over_directions_N_per_m": 0.4, "outer_atoms_move_out_from_slab_middle_A": {"O": -0.16}}, "measured": ["Measured on La2O3 (P-3m1): electron affinity 1.9 eV."], "structure": {"cell": {"a": 11.38}, "sites": [["La", "8a", 0, 0, 0], ["La", "24d", 0.2789, 0, 0.25], ["O", "48e", 0.102, 0.1392, 0.6285]], "relaxed_in": "r²SCAN", "starting_structure": "a calculated one from the Materials Project", "slab": {"atoms": 240, "thickness_A": 19.7, "surface_cell": {"a": 16.09, "b": 16.09, "gamma": 60.0}}}, "ground_state": {"method": "r²SCAN", "program": "dft", "energy_above_hull_meV_per_atom": 0, "magnetic_order": "none"}, "run_times": {"this_property": ["The learned potential PET-OMat, first guess at the structure, which DFT may not use (40 atoms): 7 s on 4 vCPUs (Intel Xeon).", "The learned potential PET-OMat, screening and relaxations of candidate slabs, 7 runs: from 10 s (at most 128 atoms) to 4.6 min (at most 128 atoms, 5 faces) on 16 vCPUs, summing to 14 min.", "r²SCAN relaxation in a fixed cell, 5 runs (cell with vacuum): from 5.4 min (80 atoms, 4 k-points, 4 steps) to 54 min (200 atoms, 2 k-points, 6 steps) on 16 vCPUs (AMD EPYC), summing to 1.7 h.", "r²SCAN relaxation in a fixed cell, 3 runs (2 k-points, cell with vacuum): from 64 min (200 atoms, 15 steps) to 66 min (280 atoms, 7 steps) on 32 vCPUs (AMD EPYC), summing to 3.3 h.", "r²SCAN single point, 10 runs: from 64 s (80 atoms, 4 k-points, cell with vacuum) to 25 min (200 atoms, 2 k-points, cell with vacuum) on 16 vCPUs (AMD EPYC), summing to 94 min.", "r²SCAN single point, 4 runs (40 atoms): from 22 s (3×3×3 k-mesh) to 54 s (24 k-points) on 4 vCPUs (AMD EPYC), summing to 2.5 min.", "r²SCAN single point, 4 runs (cell with vacuum): from 10 min (280 atoms, 2 k-points) to 2.2 h (240 atoms, 18 k-points) on 32 vCPUs (AMD EPYC), summing to 3.0 h.", "r²SCAN single point with band energies, 3 runs (cell with vacuum): from 14 min (240 atoms, 4 k-points, bands at 6 k-points) to 46 min (280 atoms, 2 k-points, bands at 9 k-points) on 32 vCPUs, summing to 98 min.", "r²SCAN single point with band energies, 2 runs (40 atoms, bands at 1 k-point): 22 s (2×2×2 k-mesh) and 28 s (3×3×3 k-mesh) on 4 vCPUs (AMD EPYC).", "r²SCAN single point with band energies (120 atoms, 9 k-points, bands at 14 k-points, cell with vacuum): 24 min on 16 vCPUs (AMD EPYC).", "HSE06 single point with band energies (40 atoms, 2×2×2 k-mesh, bands at 1 k-point): 2.0 min on 16 vCPUs (AMD EPYC).", "HSE06 single point, 2 runs (cell with vacuum): 50 min (80 atoms, 4 k-points) and 52 min (160 atoms, 1 k-point) on 32 vCPUs.", "HSE06 single point, out of memory, 2 runs (200 atoms, 2 k-points, cell with vacuum): 20 s to 1.7 min each on 16 vCPUs (AMD EPYC).", "Together these used 371 vCPU-hours.", "These runs were for 5 cuts of its faces together."]}}